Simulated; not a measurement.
{"material": "amorphous Y₀.₇Hf₀.₃O₁N₀.₄₃ on 4H-SiC", "family": "amorphous insulators on GaN and silicon carbide", "design": {"channel": "4H-SiC", "host": "Y", "guest": "Hf", "share": 0.3, "nitrogen": 0.3}, "what": "one cell of amorphous Y₀.₇Hf₀.₃O₁N₀.₄₃", "formula": "Hf12Y28N18O39", "method": "Quenched from the melt with the learned potential PET-MAD, which also gave the vibrations, and relaxed with its cell in r²SCAN (our DFT code). The gap with vibrations is from one snapshot, so its difference from the gap at rest is noisy. A gap is at Γ. It passes over one filled level for every 20 anions, and up to as many empty ones that are spread over fewer than ten atoms. The optical permittivity is from r²SCAN in VASP.", "check_against_measurements": {"summary": "Barriers for holes were compared with 18 photoemission values from three groups, mostly of simple oxides on GaN. A change of insulator within one group's values was 0.63 eV off, against 1.03 eV for predicting no change, but among the metal oxides alone it was hardly better than predicting no change. Barriers for electrons failed the same check (1.6 eV off, no better than no change), and oxynitrides, the interface's own dipole and the other properties are unchecked.", "properties": {"barrier for holes": {"bar": "missed, with an error in a change of 0.63 eV, where 0.5 was allowed and predicting no change gives 1.03", "least_change_taken_as_resolved": "0.65 eV"}}, "failed": {"barrier for electrons": "an error in a change of 1.63 eV, against a bar of 0.50 and 1.60 for predicting no change"}}, "known_limit": "Against 12 measured cases on GaN and SiC, ten of this method's conduction edges were within about 0.8 eV, as often high as low. MgO's was about 3 eV too low, and that of an oxide of Al and Ti 1.5 eV too high. So a change in the barrier for electrons between insulators was no better than predicting none.", "caveats": ["By our own rule, a cell is partly crystallised if its cations' strongest Bragg peak is over half a perfect crystal's. Glassy ones have 0.15 to 0.4 of it, and some lie between.", "The hybrid's gaps of these glasses can miss those of real films by about 2 eV either way. Silica's is 9.9 eV against a measured 8.9 (Afanas'ev and Stesmans, 2000), and MgO's barriers on GaN are 2.3 eV for holes and 0.1 for electrons, against a measured 1.2 and 2.8 (Supardan and colleagues, 2019)."], "quench_ps": 13.8, "partly_crystallised": false, "density_g_cm3": 6.126, "optical_permittivity_zz": 4.59, "gap_ev": {"r2scan": 2.766, "hse06": 3.468, "dielectric_dependent_pbe0": 3.956, "dielectric_dependent_pbe0_with_vibrations": 3.715}, "cations": {"Hf": {"anions_around": 5.5, "median_bond_angstrom": 2.122}, "Y": {"anions_around": 6.036, "median_bond_angstrom": 2.311}}, "largest_force_left_ev_angstrom": 0.038, "structure_from_learned_potential": {"lattice_angstrom": [[11.438, 0.0, 0.0], [0.0, 11.438, 0.0], [0.0, 0.0, 11.438]], "sites_fractional": [["Hf", 0.2134, 0.6172, 0.3517], ["O", 0.2464, 0.9717, 0.422], ["N", 0.3958, 0.6526, 0.6432], ["Y", 0.1398, 0.8295, 0.7014], ["Hf", 0.0245, 0.1175, 0.1871], ["Y", 0.2416, 0.7437, 0.97], ["Y", 0.436, 0.5248, 0.8361], ["Y", 0.9353, 0.7015, 0.1648], ["O", 0.5755, 0.3847, 0.815], ["N", 0.8288, 0.425, 0.562], ["N", 0.2857, 0.4199, 0.7391], ["Y", 0.7184, 0.4941, 0.2071], ["N", 0.516, 0.377, 0.5384], ["Y", 0.5832, 0.0354, 0.5954], ["N", 0.006, 0.0239, 0.3437], ["Y", 0.7031, 0.7918, 0.4422], ["Y", 0.6833, 0.6951, 0.9892], ["O", 0.7608, 0.962, 0.5169], ["Hf", 0.5525, 0.7382, 0.6781], ["Y", 0.9756, 0.895, 0.9502], ["N", 0.8432, 0.3388, 0.0702], ["O", 0.1899, 0.6679, 0.8014], ["Y", 0.2168, 0.3185, 0.9011], ["N", 0.037, 0.5281, 0.6874], ["Y", 0.9678, 0.3435, 0.6668], ["Hf", 0.9921, 0.4109, 0.1183], ["O", 0.0758, 0.9469, 0.1058], ["O", 0.4019, 0.2571, 0.2669], ["Y", 0.1106, 0.0921, 0.5096], ["Hf", 0.2154, 0.0505, 0.019], ["Hf", 0.0154, 0.5979, 0.8536], ["O", 0.896, 0.018, 0.829], ["Y", 0.7415, 0.9223, 0.1743], ["O", 0.1856, 0.9278, 0.8807], ["Hf", 0.7386, 0.205, 0.1433], ["Hf", 0.4986, 0.2386, 0.8984], ["O", 0.7588, 0.3153, 0.3031], ["Y", 0.4813, 0.5476, 0.4679], ["O", 0.9334, 0.5165, 0.2542], ["N", 0.6408, 0.2092, 0.9962], ["Y", 0.4318, 0.4865, 0.1335], ["O", 0.5319, 0.8542, 0.5248], ["O", 0.1701, 0.7253, 0.5272], ["O", 0.3161, 0.9158, 0.672], ["O", 0.0231, 0.9403, 0.5964], ["Y", 0.8213, 0.1054, 0.4159], ["Y", 0.3521, 0.2916, 0.5967], ["O", 0.8279, 0.8209, 0.0356], ["O", 0.8387, 0.567, 0.8338], ["N", 0.8634, 0.0861, 0.1058], ["O", 0.4404, 0.953, 0.2832], ["O", 0.3902, 0.3737, 0.9718], ["Y", 0.8366, 0.5954, 0.6432], ["O", 0.0594, 0.7072, 0.0065], ["Y", 0.9157, 0.377, 0.3918], ["Hf", 0.3253, 0.065, 0.7659], ["N", 0.0886, 0.1739, 0.9953], ["N", 0.0457, 0.2938, 0.2427], ["O", 0.9664, 0.7744, 0.7891], ["O", 0.2354, 0.5071, 0.2143], ["N", 0.5483, 0.4758, 0.2951], ["O", 0.8599, 0.7547, 0.5492], ["O", 0.692, 0.1857, 0.5329], ["O", 0.8221, 0.584, 0.0665], ["O", 0.3077, 0.8732, 0.096], ["Y", 0.8974, 0.1763, 0.9274], ["O", 0.6538, 0.8817, 0.7234], ["Hf", 0.4413, 0.8071, 0.1965], ["Hf", 0.3603, 0.099, 0.34], ["O", 0.0729, 0.4536, 0.9587], ["Y", 0.8452, 0.9037, 0.6879], ["N", 0.3404, 0.1388, 0.932], ["Y", 0.7382, 0.4229, 0.9267], ["O", 0.2484, 0.2085, 0.4451], ["O", 0.585, 0.6529, 0.8258], ["O", 0.8324, 0.3019, 0.7926], ["Y", 0.67, 0.3308, 0.6473], ["O", 0.9716, 0.227, 0.5087], ["O", 0.4699, 0.1257, 0.4681], ["Y", 0.5703, 0.2845, 0.3776], ["O", 0.2245, 0.0911, 0.2003], ["O", 0.6845, 0.0922, 0.2765], ["N", 0.4772, 0.1523, 0.7297], ["Y", 0.2291, 0.34, 0.3107], ["N", 0.3611, 0.7092, 0.3311], ["N", 0.2467, 0.4807, 0.469], ["Hf", 0.2205, 0.5558, 0.6411], ["N", 0.6026, 0.7802, 0.1459], ["N", 0.8327, 0.8052, 0.2998], ["Y", 0.3472, 0.8252, 0.5019], ["O", 0.6074, 0.5091, 0.0461], ["O", 0.6452, 0.6422, 0.5643], ["Y", 0.9834, 0.8349, 0.4293], ["O", 0.207, 0.1646, 0.6906], ["O", 0.0889, 0.7364, 0.2924], ["Y", 0.1859, 0.9014, 0.2522], ["O", 0.3824, 0.6267, 0.0064]]}, "structure_after_r2scan": {"lattice_angstrom": [[11.314, 0.006, -0.108], [0.006, 11.536, -0.167], [-0.108, -0.167, 11.442]], "sites_fractional": [["Hf", 0.2139, 0.6071, 0.3416], ["O", 0.2241, 0.9676, 0.427], ["N", 0.3976, 0.6488, 0.636], ["Y", 0.1452, 0.8261, 0.6943], ["Hf", 0.0171, 0.1138, 0.1948], ["Y", 0.2458, 0.7635, 0.9665], ["Y", 0.4412, 0.5234, 0.8271], ["Y", 0.9386, 0.6881, 0.1602], ["O", 0.578, 0.3883, 0.8137], ["N", 0.8305, 0.4278, 0.5615], ["N", 0.2914, 0.4207, 0.7321], ["Y", 0.724, 0.4837, 0.2019], ["N", 0.5162, 0.3733, 0.5361], ["Y", 0.584, 0.0314, 0.6034], ["N", 0.9914, 0.0203, 0.3413], ["Y", 0.704, 0.7864, 0.4379], ["Y", 0.6658, 0.7006, 0.0041], ["O", 0.7594, 0.9591, 0.511], ["Hf", 0.5515, 0.739, 0.6742], ["Y", 0.9672, 0.8911, 0.9499], ["N", 0.8416, 0.3387, 0.0721], ["O", 0.2009, 0.6718, 0.8018], ["Y", 0.2163, 0.3275, 0.8927], ["N", 0.0437, 0.531, 0.6839], ["Y", 0.9675, 0.3488, 0.6686], ["Hf", 0.0073, 0.3844, 0.1122], ["O", 0.0754, 0.9601, 0.0963], ["O", 0.4057, 0.237, 0.2746], ["Y", 0.1062, 0.0933, 0.5177], ["Hf", 0.213, 0.0695, 0.0239], ["Hf", 0.0254, 0.6003, 0.8512], ["O", 0.9023, 0.0172, 0.8279], ["Y", 0.7562, 0.9223, 0.1857], ["O", 0.1937, 0.9438, 0.8776], ["Hf", 0.7362, 0.2018, 0.1414], ["Hf", 0.4958, 0.2462, 0.8969], ["O", 0.7636, 0.3103, 0.3051], ["Y", 0.4822, 0.5415, 0.4636], ["O", 0.9428, 0.5053, 0.2422], ["N", 0.6366, 0.2109, 0.9946], ["Y", 0.4295, 0.4963, 0.1379], ["O", 0.5322, 0.8503, 0.5255], ["O", 0.1706, 0.7226, 0.5214], ["O", 0.3171, 0.9186, 0.6655], ["O", 0.0248, 0.9404, 0.5973], ["Y", 0.8187, 0.1099, 0.4237], ["Y", 0.3598, 0.2828, 0.6003], ["O", 0.8247, 0.8171, 0.0388], ["O", 0.8485, 0.5644, 0.8296], ["N", 0.8587, 0.0838, 0.0988], ["O", 0.398, 0.9243, 0.3053], ["O", 0.386, 0.3917, 0.9671], ["Y", 0.8451, 0.6, 0.6414], ["O", 0.0647, 0.7171, 0.0036], ["Y", 0.9225, 0.379, 0.3899], ["Hf", 0.3162, 0.0644, 0.7703], ["N", 0.0846, 0.204, 0.0104], ["N", 0.0435, 0.2846, 0.2556], ["O", 0.97, 0.774, 0.7839], ["O", 0.2287, 0.4886, 0.2072], ["N", 0.5513, 0.4629, 0.291], ["O", 0.8646, 0.7545, 0.5451], ["O", 0.6919, 0.1821, 0.5454], ["O", 0.8075, 0.5849, 0.0641], ["O", 0.3096, 0.8933, 0.0938], ["Y", 0.8916, 0.1759, 0.9247], ["O", 0.6578, 0.8829, 0.7221], ["Hf", 0.4336, 0.792, 0.1894], ["Hf", 0.354, 0.0901, 0.352], ["O", 0.0727, 0.4593, 0.9553], ["Y", 0.849, 0.9036, 0.6828], ["N", 0.3326, 0.156, 0.9326], ["Y", 0.7453, 0.4328, 0.9272], ["O", 0.2478, 0.2033, 0.4512], ["O", 0.5751, 0.666, 0.8308], ["O", 0.8336, 0.304, 0.7936], ["Y", 0.6737, 0.3368, 0.6464], ["O", 0.9683, 0.2286, 0.512], ["O", 0.4711, 0.1164, 0.4744], ["Y", 0.5724, 0.2772, 0.3754], ["O", 0.2183, 0.0981, 0.2077], ["O", 0.6845, 0.0943, 0.2767], ["N", 0.4704, 0.1517, 0.7341], ["Y", 0.234, 0.3278, 0.3103], ["N", 0.3699, 0.6835, 0.326], ["N", 0.2467, 0.4776, 0.4614], ["Hf", 0.226, 0.5528, 0.6314], ["N", 0.6024, 0.7994, 0.1633], ["N", 0.8392, 0.7879, 0.2988], ["Y", 0.3473, 0.8258, 0.4865], ["O", 0.5985, 0.5145, 0.0432], ["O", 0.6478, 0.6417, 0.5642], ["Y", 0.9901, 0.8316, 0.4259], ["O", 0.2012, 0.1674, 0.6953], ["O", 0.0984, 0.7367, 0.2827], ["Y", 0.1848, 0.905, 0.2448], ["O", 0.3896, 0.6682, 0.0518]]}, "run_times": ["r²SCAN and HSE06 on the channel's crystal in our DFT code (8 atoms): 8 s on 16 vCPUs (Intel Xeon).", "melt, quench and vibrations of the glass with PET-MAD, 6 runs (97 atoms): 1,109 to 1,842 s each on 4 vCPUs (AMD EPYC).", "r²SCAN relaxation of the glass in our DFT code, 6 runs (97 atoms): 119 to 697 s each on 16 vCPUs (AMD EPYC, Intel Xeon).", "levels of the glass in our DFT code, once with HSE06 and twice with dielectric-dependent PBE0, 6 runs (97 atoms): 278 to 493 s each on 16 vCPUs (AMD EPYC, Intel Xeon).", "melt and quench of the insulator on the channel with PET-MAD, 10 runs (276 atoms): 1,181 to 1,949 s each on 16 vCPUs (AMD EPYC).", "r²SCAN relaxation of the stack in our DFT code, 10 runs (372 atoms): 397 to 1,478 s each on 16 vCPUs (AMD EPYC, Intel Xeon)."]}